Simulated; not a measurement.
{"formula": "Ca2NbPt3Si4", "space_group": "P-4m2", "property": "relaxed structure and formation energy", "method": {"name": "r²SCAN", "program": "dft", "known_error": "On alloys and other crystals with few anions or none in our tests, it missed measured formation enthalpies by 0.05 eV per atom and volumes by 1.5% on average. Its competing phases and elements may have used any of our builds. Put on one zero, their energies agreed within 0.13 meV per atom in nine of ten, but about one magnetic run in fifty ended in another state."}, "notes": ["A learned potential took the relaxation's first steps, and DFT finished it. No distortion of lower symmetry was looked for, except any that an order of spins or orbitals brings, so the crystal may be unstable against one.", "The values with spin–orbit coupling rest on a further run, with no atom moved. All the others leave it out.", "The hull is built from a list of measured and predicted phases of these elements, in the same method. Most of those were relaxed by a learned potential and then loosely by DFT, which in a few left the potential's cell as it was.", "In our tests the cohesive energies of 22 transition metals missed by 0.4 eV per atom on average, and a compound carries its elements' errors in proportion.", "The states at the Fermi level are averaged over about 0.1 eV.", "A label such as Pt1 counts that element's sites, in the structure's order.", "Our list of phases has no other structure of this formula, so none was compared."], "structure": {"cell": {"a": 4.131, "c": 10.52}, "sites": [["Ca", "2g", 0, 0.5, 0.2575], ["Nb", "1a", 0, 0, 0], ["Pt", "1b", 0.5, 0.5, 0], ["Pt", "2g", 0, 0.5, 0.6211], ["Si", "1c", 0.5, 0.5, 0.5], ["Si", "1d", 0, 0, 0.5], ["Si", "2g", 0, 0.5, 0.8556]], "relaxed_in": "r²SCAN", "before_relaxation": {"source": "a calculated one from the Alexandria database", "space_group": "P-4m2", "cell": {"a": 4.16, "c": 10.556}, "sites": [["Ca", "2g", 0, 0.5, 0.2564], ["Nb", "1a", 0, 0, 0], ["Pt", "1b", 0.5, 0.5, 0], ["Pt", "2g", 0, 0.5, 0.6215], ["Si", "1c", 0.5, 0.5, 0.5], ["Si", "1d", 0, 0, 0.5], ["Si", "2g", 0, 0.5, 0.8565]]}}, "values": {"formation_energy_eV_per_atom": -0.89, "energy_above_hull_meV_per_atom": 68, "cohesive_energy_eV_per_atom": 5.52, "band_gap_eV": 0.0, "states_at_fermi_level_per_eV_per_atom": 0.4, "unenhanced_sommerfeld_coefficient_mJ_per_K2_per_mol_of_atoms": 0.94, "density_g_per_cm3": 8.05, "volume_Å3_per_atom": 17.95, "magnetic_order": "none", "formation_energy_with_spin_orbit_eV_per_atom": -0.886, "band_gap_with_spin_orbit_eV": 0.0, "states_at_fermi_level_with_spin_orbit_per_eV_per_atom": 0.39, "dimensions_of_bonding": 3, "is_polar": false, "nearest_neighbours_Å": {"Pt–Si": 2.43, "Nb–Si": 2.56, "Ca–Si": 3.15}, "neighbours": {"Ca": "8 Si (4 at 3.15 and 4 at 3.28 Å), 6 Pt (4 at 3.19 and 2 at 3.41 Å) and 2 Nb at 3.41 Å", "Nb": "4 Si at 2.56 Å, 4 Pt at 2.92 Å and 4 Ca at 3.41 Å", "Pt1": "4 Si at 2.56 Å, 4 Nb at 2.92 Å and 4 Ca at 3.41 Å", "Pt2": "5 Si (4 at 2.43 and 1 at 2.47 Å) and 4 Ca at 3.19 Å", "Si1 and Si2": "4 Pt at 2.43 Å, 4 Si at 2.92 Å and 4 Ca at 3.28 Å", "Si3": "3 Pt (1 at 2.47 and 2 at 2.56 Å), 2 Nb at 2.56 Å and 4 Ca at 3.15 Å"}, "shortest_distances_of_other_pairs_Å": {"Pt–Pt": 3.88}, "lowest_mixture_of_other_formulas": [{"formula": "CaPt2Si2", "space_group": "P4/nmm", "share_of_atoms": 0.5, "formation_energy_eV_per_atom": -1.013, "structure_is_by_analogy": true}, {"formula": "CaPtSi", "space_group": "P2_13", "share_of_atoms": 0.3, "formation_energy_eV_per_atom": -1.071, "structure_is_from": "the Materials Project"}, {"formula": "Nb5Si3", "space_group": "I4/mcm", "share_of_atoms": 0.114, "formation_energy_eV_per_atom": -0.738, "structure_is_from": "the Materials Project"}, {"formula": "NbSi2", "space_group": "P6_422", "share_of_atoms": 0.086, "formation_energy_eV_per_atom": -0.535, "structure_is_from": "the Materials Project"}], "energy_above_that_mixture_meV_per_atom": 68}, "notes_on_the_results": {"notes": ["The formation energy is relative to fcc Ca, bcc Nb, fcc Pt and diamond Si.", "No lower state came from starting with parallel or opposed spins."]}, "run_times": {"relaxation_and_ground_state": ["The learned potential PET-MAD, first guess at the structure, which DFT may not use (10 atoms): 11 s on 4 vCPUs (AMD EPYC).", "r²SCAN single point, 8 runs (10 atoms): from 10 s (196 k-points, light settings) to 19 s (196 k-points, spin-polarised, light settings) on 4 vCPUs (AMD EPYC), summing to 1.9 min.", "r²SCAN single point, 3 runs (20 atoms, spin-polarised, light settings): from 15 s (100 k-points) to 30 s (128 k-points) on 16 vCPUs (AMD EPYC), summing to 62 s.", "r²SCAN relaxation (10 atoms, 200 k-points, 6 steps): 25 s on 4 vCPUs (AMD EPYC).", "r²SCAN single point with band energies (10 atoms, 256 k-points, bands at 126 k-points): 8 s on 16 vCPUs (AMD EPYC).", "r²SCAN single point with density of states (10 atoms, 147 k-points, 1,176-point k-mesh for the density of states): 21 s on 4 vCPUs (AMD EPYC).", "r²SCAN+SOC single point with density of states (10 atoms, 147 k-points, 1,176-point k-mesh for the density of states): 29 s on 16 vCPUs (AMD EPYC).", "Together these used 38 vCPU-minutes."]}}